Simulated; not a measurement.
{"formula": "Mg4Rh2GaAl", "space_group": "P-6m2", "property": "Bader charges", "method": {"name": "r²SCAN, with Bader's analysis of the density", "program": "our DFT code", "known_error": "In our tests on over 100 crystals, our DFT code's and VASP's mean charges of an element differed by 0.01 e in the median, and by about 0.3 e at most, in perchlorates, where our DFT code's match a calculation with all the electrons."}, "notes": ["Sites are numbered by element in the order of the structure's list, and are given only where an element's atoms differ by 0.05 e or more.", "A Bader charge is not an oxidation state: in a salt it's usually smaller, and in an alloy it also counts how the atoms share the space.", "Our own script averages the atoms' charges, and gives any maximum of the density on a bond between two like atoms of a non-metal or metalloid to those atoms.", "Electrons between the atoms, as in an electride, count as an atom's unless the density has a maximum there."], "values": {"mean_charges_e": {"Mg": 1.5, "Rh": -3.44, "Ga": -0.28, "Al": 1.17}, "charges_of_unlike_sites_e": {"Rh1": -2.68, "Rh2": -4.2}, "mean_basin_volumes_Å3": {"Mg": 6.8, "Rh": 39.5, "Ga": 20.8, "Al": 12.9}}, "structure": {"cell": {"a": 4.323, "c": 8.643}, "sites": [["Mg", "2g", 0, 0, 0.3318], ["Mg", "2h", "1/3", "2/3", 0.1676], ["Rh", "1a", 0, 0, 0], ["Rh", "1d", "1/3", "2/3", 0.5], ["Ga", "1e", "2/3", "1/3", 0], ["Al", "1f", "2/3", "1/3", 0.5]], "relaxed_in": "r²SCAN", "starting_structure": "a calculated one from the Open Quantum Materials Database"}, "ground_state": {"method": "r²SCAN", "program": "our DFT code", "energy_above_hull_meV_per_atom": 62, "magnetic_order": "none"}, "run_times": {"this_property": ["Our DFT code, r²SCAN single point with Bader charges (8 atoms, 864 k-points): 24 s on 4 vCPUs (AMD EPYC)."]}}